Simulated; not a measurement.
{"formula": "In2S3", "space_group": "Fddd", "property": "relaxed structure and formation energy", "method": {"name": "r²SCAN", "program": "dft", "known_error": "On compounds other than oxides and halides in our tests, it missed measured formation enthalpies by 0.06 eV per atom and volumes by 1.6% on average. Its competing phases and elements may have used any of our builds. Put on one zero, their energies agreed within 0.13 meV per atom in nine of ten, but about one magnetic run in fifty ended in another state."}, "notes": ["A learned potential took the relaxation's first steps, and DFT finished it. No distortion of lower symmetry was looked for, except any that an order of spins or orbitals brings, so the crystal may be unstable against one.", "The hull is built from a list of measured and predicted phases of these elements, in the same method. Most of those were relaxed by a learned potential and then loosely by DFT, which in a few left the potential's cell as it was.", "A label such as In1 counts that element's sites, in the structure's order.", "The formation energy is relative to tetragonal In and orthorhombic S₈.", "The gap in r²SCAN is typically 20 to 30% too narrow, by our tests."], "structure": {"origin_choice": 2, "cell": {"a": 7.536, "b": 10.772, "c": 22.737}, "sites": [["In", "16g", 0.125, 0.125, 0.0464], ["In", "16g", 0.125, 0.125, 0.3747], ["S", "16e", 0.3744, 0.125, 0.125], ["S", "32h", 0.1191, 0.3634, 0.2052]], "relaxed_in": "r²SCAN", "before_relaxation": {"source": "a calculated one from the Open Quantum Materials Database", "space_group": "Fddd", "origin_choice": 2, "cell": {"a": 7.6, "b": 10.846, "c": 22.912}, "sites": [["In", "16g", 0.125, 0.125, 0.0468], ["In", "16g", 0.125, 0.125, 0.3745], ["S", "16e", 0.3746, 0.125, 0.125], ["S", "32h", 0.1193, 0.3635, 0.2053]]}}, "values": {"formation_energy_eV_per_atom": -0.733, "energy_above_hull_meV_per_atom": 34, "cohesive_energy_eV_per_atom": 3.47, "band_gap_eV": 1.35, "gap_is_direct": false, "least_direct_gap_eV": 1.47, "density_g_per_cm3": 4.69, "volume_Å3_per_atom": 23.07, "magnetic_order": "none", "dimensions_of_bonding": 3, "is_polar": false, "nearest_neighbours_Å": {"In–S": 2.57}, "neighbours": {"In1": "6 S (2 at 2.57, 2 at 2.59 and 2 at 2.77 Å) [InS₆ octahedron, angles 83 to 93°]", "In2": "6 S (2 at 2.59, 2 at 2.66 and 2 at 2.69 Å) [InS₆ octahedron]", "S1": "4 In (2 at 2.59 and 2 at 2.69 Å)", "S2": "4 In at 2.57 to 2.77 Å"}, "shortest_distances_of_other_pairs_Å": {"In–In": 3.58}, "lowest_mixture_of_other_formulas": [{"formula": "In11S16", "space_group": "P-4m2", "share_of_atoms": 0.982, "formation_energy_eV_per_atom": -0.744, "structure_is_from": "the Materials Project"}, {"formula": "S", "share_of_atoms": 0.018}], "energy_above_that_mixture_meV_per_atom": -2}, "measured": ["Measured on In2S3 (I41/amd): band gap 2.12 eV (powder, optical characterisation).", "Measured on In2S3 (I41/amd): band gap 2.1 eV.", "Measured on In2S3 (I41/amd): cohesive energy 3.45 eV per atom (heats of formation).", "Measured on In2S3 (I41/amd): density 4.63 g/cm³.", "Measured on In2S3 (β, I41/amd): density 4.61 g/cm³.", "Measured on In2S3 (I41/amd): formation enthalpy -356 kJ/mol.", "Measured on In2S3 (SOL-A): formation enthalpy -85 kcal/mol (298 K).", "Measured on In2S3 (I41/amd): formation enthalpy -360 kJ/mol (298 K, thermochemical tables).", "Measured on In2S3 (β, tetragonal, spinel type, I41/amd): smallest direct gap 2.03 eV.", "Measured on In2S3 (β, I41/amd): smallest direct gap 2.03 eV (300 K, optical).", "Measured on In2S3 (R-3c): volume 21.83 Å³/atom (diffraction)."], "notes_on_the_results": {"notes": ["Through its 6 S, In1 shares edges with 8 In, and corners with 2 In (In–S–In 173°). Through its 6 S, In2 shares edges with 7 In, and corners with 4 In (In–S–In 173 to 180°).", "The crystal lies 34 meV per atom above another structure of this formula, a measured one (COD 4000813) in space group I4_1/amd. That structure has a formation energy of −0.767 eV per atom and 24.1 Å³ per atom, and is listed with 40 atoms in its primitive cell. On its own mesh of k-points, that structure's gap is 1.4 eV in r²SCAN.", "No moments survive from a start with parallel spins.", "The band gap is indirect, from Γ to the zone-boundary point k = (0, 1, 0). The least direct gap lies at a point near k = (0.07, 1, 1). Here k is in the reciprocal axes of the conventional cell."]}, "run_times": {"relaxation_and_ground_state": ["The learned potential PET-MAD, first guess at the structure, which DFT may not use (20 atoms): 16 s on 4 vCPUs (AMD EPYC).", "r²SCAN single point, 2 runs (20 atoms): 19 s (24 k-points, spin-polarised) and 23 s (96 k-points) on 4 vCPUs (AMD EPYC).", "r²SCAN relaxation (20 atoms, 24 k-points, 5 steps): 10 s on 16 vCPUs (AMD EPYC).", "r²SCAN single point with band energies, 3 runs (20 atoms, 25 k-points): from 9 s (bands at 20 k-points) to 10 s (bands at 30 k-points) on 16 vCPUs (AMD EPYC), summing to 29 s.", "Together these used 14 vCPU-minutes."]}}